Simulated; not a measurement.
{"material": "CuSe₂ on Si(110)", "family": "metallic compounds on silicon and germanium", "design": {"semiconductor": "Si", "face": "(110)", "contact": "CuSe2"}, "name": "CuSe₂ on Si(110)", "semiconductor": "Si", "semiconductor_face": "(110)", "contact": "CuSe2", "contact_structure": "relaxed from COD 4105298", "contact_space_group": "Pnnm", "spin": "none, so any magnetic order is left out", "terminating_element": null, "segregated_element": null, "method": "Periodic cells of alternating semiconductor and contact, each with two interfaces and its own orientation of the contact, which takes the strain. The learned potential PET-MAD chose each cell's endings and arrangement. Our DFT code then relaxed all but the semiconductor's middle in r²SCAN (PAW, 480 eV). A barrier joins r²SCAN's Fermi level to the bulk's HSE06 band edges through the electrostatic potential in that middle, with spin–orbit coupling in the valence edge. It and the interface energy are means of the cell's two interfaces. The interface energy is against the bulk semiconductor and the strained contact, whose strain energy is the learned potential's, at the chemical potentials given, which are in the middle of any range that is left free, and against the pure element for any added atoms. That with no reservoir has each cell at the potentials that favour it least, of those that the two crystals allow. A relaxation has settled once its forces are under 0.12 eV/Å and the next step promises under 0.03 eV, or once they are under 0.35 eV/Å and two steps have gained under 0.03 eV.", "check_against_measurements": {"summary": "This method failed its comparison with measurements on such contacts. Against published barriers of 12 compound contacts on Si and Ge, half of them sputtered nitrides and most with one reading, it was 0.30 eV off (root mean square). The difference between two contacts was 0.36 eV off, which is worse than the 0.26 eV of predicting none, and had the right sign in only 7 of 18 pairs that differ by 0.2 eV or more. Three of the nitrides, including the worst miss, had an amorphous layer at the interface, which the calculation lacks, but it fails without them too. SiGe and interface energies are unchecked. So these values are this method's, and aren't known to be a real contact's.", "properties": {}}, "notes": ["with one cell, the barrier is that of the arrangement found, and another search could give a different one", "every interface is clean and at 0 K; the search lets the outer 3 to 4 Å of each crystal mix, which for a reactive metal can take up most or all of the contact, as that may be only 11 Å thick", "the search is short and can miss the lowest arrangement, and the barriers have no image lowering or band bending", "the k-mesh is shifted to leave out the zone's centre, so states at a band's very edge aren't sampled; a negative barrier means that the Fermi level lies in the band, and its size is rough", "VASP supplied the band edges' small steps from the k-mesh to the true extrema, and the spin–orbit shift"], "caution": "Some of these results are doubtful; see the notes after them.", "electron_barrier_eV": 0.23, "hole_barrier_eV": 0.89, "hse06_band_gap_eV": 1.12, "interface_energy_J_per_m2": 0.13, "interface_energy_with_no_reservoir_J_per_m2": 0.17, "values_are": "means over the cells", "cells_without_a_result": 0, "barrier_standard_error_eV": 0.19, "barrier_standard_error_is": "from the difference between a cell's two interfaces", "chemical_potentials_against_the_elements_eV": {"Si": 0.0, "Cu": -0.2, "Se": -0.1}, "cells": [{"contact_face": "(110)", "contact_strains_percent": [-3.5, -3.8], "area_angstrom2": 83.7, "formula": "Cu18Se40Si116", "electron_barrier_eV": 0.23, "hole_barrier_eV": 0.89, "interface_energy_J_per_m2": 0.13, "rough_electron_barriers_at_the_semiconductors_upper_and_lower_faces_from_the_field_in_its_middle_eV": [0.42, 0.04], "k_mesh": [4, 4, 1], "largest_force_eV_per_angstrom": 0.033, "relaxation_settled": true, "thickest_mixed_layer_angstrom": 1.5, "contact_atoms": 58, "contact_atoms_over_3.6_angstrom_from_the_semiconductors": 41, "structure_from_the_learned_potential": {"lattice_angstrom": [[7.693, 0.0, 0.0], [0.0, 10.879, 0.0], [2.134, 1.791, 42.679]], "species": ["Se", "Se", "Se", "Cu", "Cu", "Cu", "Cu", "Cu", "Cu", "Se", "Se", "Se", "Se", "Se", "Se", "Si", "Si", "Se", "Si", "Si", "Si", "Si", "Se", "Si", "Si", "Si", "Si", "Si", "Si", "Si", "Si", "Si", "Si", "Si", "Si", "Si", "Si", "Si", "Si", "Si", "Si", "Si", "Si", "Si", "Si", "Si", "Si", "Si", "Si", "Si", "Si", "Si", "Si", "Si", "Si", "Si", "Si", "Si", "Si", "Si", "Si", "Si", "Si", "Si", "Si", "Si", "Si", "Si", "Si", "Si", "Si", "Si", "Si", "Si", "Si", "Si", "Si", "Si", "Si", "Si", "Si", "Si", "Si", "Si", "Si", "Si", "Si", "Si", "Si", "Si", "Si", "Si", "Si", "Si", "Si", "Si", "Si", "Si", "Si", "Si", "Si", "Si", "Si", "Si", "Si", "Si", "Si", "Si", "Si", "Si", "Si", "Si", "Si", "Si", "Si", "Si", "Si", "Si", "Si", "Si", "Si", "Si", "Si", "Si", "Si", "Si", "Si", "Si", "Si", "Si", "Se", "Si", "Si", "Se", "Si", "Se", "Se", "Se", "Se", "Se", "Se", "Cu", "Cu", "Cu", "Cu", "Cu", "Cu", "Se", "Se", "Se", "Se", "Se", "Se", "Se", "Se", "Se", "Se", "Se", "Se", "Cu", "Cu", "Cu", "Cu", "Cu", "Cu", "Se", "Se", "Se", "Se", "Se", "Se", "Se", "Se", "Se"], "cartesian_positions_angstrom": [[2.163, 9.66, -18.573], [2.371, 6.102, -18.385], [2.683, 2.487, -18.26], [7.676, 5.981, -18.095], [3.781, 0.426, -17.994], [8.046, 2.304, -18.06], [3.884, 8.014, -18.036], [4.052, 4.432, -17.985], [7.125, 11.247, -16.661], [5.182, 9.794, -16.696], [5.641, 5.836, -16.782], [5.73, 2.544, -15.344], [1.275, 0.424, -15.255], [2.375, 8.032, -15.28], [1.953, 3.902, -14.913], [4.344, 9.05, -14.771], [5.791, 4.866, -14.739], [5.926, 7.722, -13.766], [0.334, 5.096, -13.696], [3.6, 4.987, -13.639], [6.061, 1.489, -13.336], [2.061, 6.759, -13.379], [4.053, 0.03, -13.315], [0.564, 0.672, -13.136], [1.677, 2.399, -11.617], [7.691, 4.036, -11.568], [3.62, 3.855, -11.59], [5.967, 8.4, -11.542], [0.225, 9.739, -11.549], [2.027, 8.219, -11.52], [5.683, 2.778, -11.456], [3.966, 9.57, -11.364], [5.785, 6.779, -9.767], [3.811, 5.394, -9.74], [0.028, 5.45, -9.678], [1.944, 6.82, -9.624], [5.809, 1.38, -9.564], [1.893, 1.373, -9.533], [0.029, 10.877, -9.515], [3.853, 0.083, -9.506], [5.753, 8.103, -7.755], [3.87, 4.121, -7.728], [0.014, 4.122, -7.712], [1.93, 8.148, -7.68], [1.939, 2.776, -7.672], [5.79, 2.759, -7.673], [3.856, 9.501, -7.67], [7.675, 9.464, -7.663], [5.769, 6.798, -5.783], [5.778, 1.368, -5.769], [1.93, 6.795, -5.761], [1.926, 1.365, -5.776], [-0.002, -0.007, -5.77], [0.001, 5.45, -5.77], [3.856, 0.005, -5.763], [3.852, 5.443, -5.776], [0.0, 9.519, -3.846], [0.0, 4.08, -3.846], [3.846, 9.519, -3.846], [3.846, 4.08, -3.846], [1.923, 2.72, -3.846], [1.923, 8.159, -3.846], [5.77, 2.72, -3.846], [5.77, 8.159, -3.846], [1.923, 1.36, -1.923], [1.923, 6.8, -1.923], [5.77, 1.36, -1.923], [5.77, 6.8, -1.923], [3.846, 5.44, -1.923], [3.846, 0.0, -1.923], [0.0, 5.44, -1.923], [0.0, 0.0, -1.923], [3.846, 4.08, 0.0], [3.846, 9.519, 0.0], [0.0, 4.08, 0.0], [0.0, 9.519, 0.0], [5.77, 8.159, 0.0], [5.77, 2.72, 0.0], [1.923, 8.159, 0.0], [1.923, 2.72, 0.0], [5.77, 6.8, 1.923], [5.77, 1.36, 1.923], [1.923, 6.8, 1.923], [1.923, 1.36, 1.923], [0.0, 0.0, 1.923], [0.0, 5.44, 1.923], [3.846, 0.0, 1.923], [3.846, 5.44, 1.923], [0.0, 9.519, 3.846], [0.0, 4.08, 3.846], [3.846, 9.519, 3.846], [3.846, 4.08, 3.846], [1.923, 2.72, 3.846], [1.923, 8.159, 3.846], [5.77, 2.72, 3.846], [5.77, 8.159, 3.846], [1.917, 1.358, 5.761], [1.924, 6.794, 5.777], [5.769, 1.357, 5.789], [5.762, 6.805, 5.769], [3.85, 5.434, 5.757], [3.838, 0.006, 5.779], [-0.008, 5.437, 5.778], [-0.003, -0.0, 5.76], [3.863, 4.039, 7.648], [5.73, 8.2, 7.669], [-0.007, 9.507, 7.667], [-0.003, 4.067, 7.7], [1.922, 2.706, 7.686], [1.918, 8.156, 7.708], [3.815, 9.561, 7.733], [5.788, 2.676, 7.756], [3.836, 5.414, 9.529], [5.726, 6.843, 9.574], [7.623, 5.473, 9.59], [1.924, 6.764, 9.619], [0.038, 10.819, 9.606], [1.879, 1.398, 9.646], [3.843, 10.887, 9.714], [5.804, 1.307, 9.726], [3.728, 3.973, 11.371], [0.162, 9.378, 11.478], [1.651, 2.875, 11.509], [2.152, 8.068, 11.583], [5.918, 8.066, 11.597], [7.404, 4.328, 11.628], [5.687, 2.692, 11.657], [3.97, 9.54, 11.683], [6.307, 6.122, 12.971], [4.122, 5.312, 13.182], [7.522, 10.72, 13.304], [1.516, 1.434, 13.334], [3.515, 0.164, 13.531], [2.391, 6.793, 13.546], [5.21, 1.806, 13.888], [0.718, 2.99, 14.771], [4.299, 3.779, 14.896], [7.158, 6.568, 15.114], [2.868, 9.943, 15.432], [6.023, 8.567, 15.668], [5.903, 0.979, 15.956], [7.677, 2.225, 16.952], [3.8, 0.554, 17.103], [7.62, 9.42, 17.259], [3.997, 8.194, 16.954], [3.823, 4.2, 17.19], [0.213, 5.864, 17.305], [1.61, 7.751, 17.695], [1.494, 3.976, 17.701], [1.454, 0.425, 17.829], [4.255, 9.695, 18.865], [4.271, 2.386, 18.636], [4.292, 6.154, 18.375], [6.499, 9.643, 19.356], [6.527, 2.35, 19.184], [6.475, 5.988, 19.162], [1.608, 7.769, 20.098], [1.515, 0.612, 20.218], [1.593, 4.175, 20.135], [2.984, 9.601, 21.039], [3.13, 2.423, 20.846], [3.099, 5.978, 20.975], [6.907, 7.755, 20.937], [6.866, 0.613, 21.048], [6.872, 4.15, 20.926], [4.53, 7.815, 21.87], [4.478, 0.585, 21.766], [4.567, 4.16, 21.872], [7.282, 9.582, 22.657], [7.29, 2.388, 22.736], [7.315, 5.952, 22.604], [1.798, 9.724, 23.263], [1.756, 2.126, 23.614], [1.864, 5.866, 23.205]]}, "structure_relaxed_in_r2scan": {"lattice_angstrom": [[7.693, 0.0, 0.0], [0.0, 10.879, 0.0], [2.096, 1.795, 42.7]], "species": ["Se", "Se", "Se", "Cu", "Cu", "Cu", "Cu", "Cu", "Cu", "Se", "Se", "Se", "Se", "Se", "Se", "Si", "Si", "Se", "Si", "Si", "Si", "Si", "Se", "Si", "Si", "Si", "Si", "Si", "Si", "Si", "Si", "Si", "Si", "Si", "Si", "Si", "Si", "Si", "Si", "Si", "Si", "Si", "Si", "Si", "Si", "Si", "Si", "Si", "Si", "Si", "Si", "Si", "Si", "Si", "Si", "Si", "Si", "Si", "Si", "Si", "Si", "Si", "Si", "Si", "Si", "Si", "Si", "Si", "Si", "Si", "Si", "Si", "Si", "Si", "Si", "Si", "Si", "Si", "Si", "Si", "Si", "Si", "Si", "Si", "Si", "Si", "Si", "Si", "Si", "Si", "Si", "Si", "Si", "Si", "Si", "Si", "Si", "Si", "Si", "Si", "Si", "Si", "Si", "Si", "Si", "Si", "Si", "Si", "Si", "Si", "Si", "Si", "Si", "Si", "Si", "Si", "Si", "Si", "Si", "Si", "Si", "Si", "Si", "Si", "Si", "Si", "Si", "Si", "Si", "Si", "Se", "Si", "Si", "Se", "Si", "Se", "Se", "Se", "Se", "Se", "Se", "Cu", "Cu", "Cu", "Cu", "Cu", "Cu", "Se", "Se", "Se", "Se", "Se", "Se", "Se", "Se", "Se", "Se", "Se", "Se", "Cu", "Cu", "Cu", "Cu", "Cu", "Cu", "Se", "Se", "Se", "Se", "Se", "Se", "Se", "Se", "Se"], "cartesian_positions_angstrom": [[2.205, 9.634, -18.61], [2.388, 6.092, -18.402], [2.692, 2.48, -18.299], [7.677, 6.012, -18.087], [3.793, 0.425, -18.048], [8.055, 2.315, -18.141], [3.909, 8.0, -18.075], [4.068, 4.419, -18.038], [7.124, 11.271, -16.697], [5.187, 9.8, -16.708], [5.634, 5.828, -16.788], [5.707, 2.526, -15.361], [1.248, 0.43, -15.253], [2.371, 8.028, -15.31], [1.938, 3.873, -14.89], [4.339, 9.061, -14.796], [5.782, 4.838, -14.761], [5.903, 7.708, -13.755], [0.319, 5.094, -13.69], [3.592, 4.994, -13.644], [6.049, 1.483, -13.349], [2.046, 6.771, -13.399], [4.038, 0.044, -13.324], [0.55, 0.657, -13.139], [1.664, 2.402, -11.63], [7.681, 4.048, -11.562], [3.615, 3.848, -11.596], [5.95, 8.397, -11.534], [0.214, 9.736, -11.551], [2.016, 8.216, -11.534], [5.684, 2.773, -11.46], [3.953, 9.573, -11.367], [5.775, 6.773, -9.763], [3.802, 5.38, -9.742], [0.029, 5.452, -9.675], [1.948, 6.824, -9.63], [5.81, 1.373, -9.572], [1.888, 1.379, -9.542], [0.03, 10.869, -9.512], [3.847, 0.083, -9.51], [5.748, 8.099, -7.755], [3.87, 4.12, -7.728], [0.012, 4.124, -7.71], [1.93, 8.146, -7.683], [1.938, 2.775, -7.675], [5.79, 2.753, -7.68], [3.854, 9.503, -7.672], [7.67, 9.461, -7.663], [5.766, 6.798, -5.781], [5.776, 1.37, -5.77], [1.931, 6.795, -5.761], [1.925, 1.366, -5.779], [-0.004, -0.009, -5.771], [0.001, 5.45, -5.769], [3.855, 0.003, -5.764], [3.853, 5.439, -5.775], [0.0, 9.519, -3.846], [0.0, 4.08, -3.846], [3.846, 9.519, -3.846], [3.846, 4.08, -3.846], [1.923, 2.72, -3.846], [1.923, 8.159, -3.846], [5.77, 2.72, -3.846], [5.77, 8.159, -3.846], [1.923, 1.36, -1.923], [1.923, 6.8, -1.923], [5.77, 1.36, -1.923], [5.77, 6.8, -1.923], [3.846, 5.44, -1.923], [3.846, 0.0, -1.923], [0.0, 5.44, -1.923], [0.0, 0.0, -1.923], [3.846, 4.08, 0.0], [3.846, 9.519, 0.0], [0.0, 4.08, 0.0], [0.0, 9.519, 0.0], [5.77, 8.159, 0.0], [5.77, 2.72, 0.0], [1.923, 8.159, 0.0], [1.923, 2.72, 0.0], [5.77, 6.8, 1.923], [5.77, 1.36, 1.923], [1.923, 6.8, 1.923], [1.923, 1.36, 1.923], [0.0, 0.0, 1.923], [0.0, 5.44, 1.923], [3.846, 0.0, 1.923], [3.846, 5.44, 1.923], [0.0, 9.519, 3.846], [0.0, 4.08, 3.846], [3.846, 9.519, 3.846], [3.846, 4.08, 3.846], [1.923, 2.72, 3.846], [1.923, 8.159, 3.846], [5.77, 2.72, 3.846], [5.77, 8.159, 3.846], [1.918, 1.36, 5.762], [1.928, 6.795, 5.78], [5.771, 1.358, 5.793], [5.763, 6.807, 5.773], [3.854, 5.431, 5.758], [3.838, 0.005, 5.781], [-0.004, 5.438, 5.781], [-0.001, -0.002, 5.762], [3.872, 4.042, 7.653], [5.734, 8.201, 7.677], [0.0, 9.507, 7.671], [0.004, 4.069, 7.707], [1.931, 2.708, 7.687], [1.923, 8.152, 7.714], [3.816, 9.565, 7.738], [5.796, 2.675, 7.762], [3.849, 5.412, 9.538], [5.735, 6.845, 9.58], [7.624, 5.463, 9.606], [1.926, 6.756, 9.626], [0.055, 10.816, 9.613], [1.888, 1.405, 9.646], [3.85, 10.894, 9.718], [5.816, 1.304, 9.733], [3.749, 3.966, 11.378], [0.18, 9.383, 11.488], [1.669, 2.882, 11.513], [2.154, 8.059, 11.582], [5.929, 8.079, 11.6], [7.414, 4.318, 11.655], [5.701, 2.682, 11.666], [3.969, 9.535, 11.68], [6.319, 6.136, 12.967], [4.135, 5.329, 13.177], [7.533, 10.73, 13.312], [1.551, 1.426, 13.323], [3.539, 0.145, 13.537], [2.384, 6.783, 13.544], [5.201, 1.805, 13.884], [0.761, 2.984, 14.767], [4.342, 3.802, 14.892], [7.192, 6.571, 15.094], [2.86, 9.923, 15.433], [6.025, 8.573, 15.628], [5.902, 1.022, 15.969], [7.701, 2.239, 16.946], [3.807, 0.545, 17.094], [7.584, 9.422, 17.262], [4.01, 8.178, 16.911], [3.84, 4.2, 17.186], [0.194, 5.86, 17.3], [1.587, 7.753, 17.715], [1.488, 3.981, 17.718], [1.446, 0.429, 17.841], [4.241, 9.685, 18.835], [4.263, 2.389, 18.634], [4.272, 6.18, 18.346], [6.478, 9.646, 19.38], [6.513, 2.349, 19.21], [6.441, 6.009, 19.169], [1.588, 7.764, 20.094], [1.515, 0.607, 20.214], [1.6, 4.183, 20.137], [2.959, 9.614, 21.019], [3.125, 2.406, 20.834], [3.066, 5.999, 21.024], [6.869, 7.753, 20.947], [6.871, 0.63, 21.052], [6.86, 4.146, 20.924], [4.49, 7.851, 21.887], [4.476, 0.568, 21.762], [4.553, 4.171, 21.879], [7.287, 9.576, 22.632], [7.295, 2.396, 22.722], [7.3, 5.953, 22.568], [1.793, 9.742, 23.269], [1.767, 2.12, 23.626], [1.84, 5.913, 23.212]]}}], "notes_on_the_results": {"notes": ["at electron barriers under 0.11 eV the Fermi level is inside r²SCAN's own conduction band, whose electrons may hold the barrier up"]}, "run_times": ["structure search with the learned potential PET-MAD (174 atoms): 793 s on 16 vCPUs (AMD EPYC).", "r²SCAN relaxation in our DFT code (174 atoms): 219 s on 16 vCPUs (AMD EPYC).", "r²SCAN single point in our DFT code (174 atoms): 1,411 s on 16 vCPUs (AMD EPYC)."]}